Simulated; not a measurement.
{"formula": "Cs2LiYBr6", "space_group": "Fm-3m", "property": "electric field gradients and quadrupole couplings", "method": {"name": "r²SCAN+rVV10", "program": "dft", "known_error": "In our tests on 74 crystals, 83 quadrupole couplings of various elements lay typically 10% from the measured ones, and within 25% four times in five, though small ones can be far off."}, "notes": ["The gradients are for atoms at rest. Vzz is the tensor's principal value of largest size. A coupling is the size of eQVzz/h, for the isotope's tabulated quadrupole moment Q (Stone, IAEA, INDC(NDS)-0833, 2021).", "The remaining notes are on the crystal's structure and ground state.", "The gap of a halide in r²SCAN+rVV10 is typically 25 to 35% too narrow, by our tests."], "values": {"sites": {"Cs": {"Vzz_1e21_V_per_m2": 0.0}, "Li": {"Vzz_1e21_V_per_m2": 0.0}, "Y": {"Vzz_1e21_V_per_m2": 0.0}, "Br": {"Vzz_1e21_V_per_m2": 10.0, "asymmetry": 0.0, "Vzz_axis": "along ⟨100⟩ (along its bonds to Li and Y)", "isotope": "79Br", "quadrupole_coupling_size_MHz": 74.8, "highest_NQR_line_MHz": 37.4}}}, "structure": {"cell": {"a": 10.962}, "sites": [["Cs", "8c", 0.25, 0.25, 0.25], ["Li", "4a", 0, 0, 0], ["Y", "4b", 0.5, 0.5, 0.5], ["Br", "24e", 0.2472, 0, 0]], "relaxed_in": "r²SCAN+rVV10", "starting_structure": "a calculated one from the Materials Project"}, "ground_state": {"method": "r²SCAN+rVV10", "program": "dft", "energy_above_hull_meV_per_atom": 0, "magnetic_order": "none"}, "notes_on_the_results": {"notes": ["Among the atoms of Br, Vzz lies along 3 different directions.", "By Löwdin's projections, Br's p orbital along the axis of Vzz holds 1.78 electrons, and the two across it 1.84 each on average. These counts move charge from anions to cations, so they compare only between sites with like neighbours, and to about 0.03 electron. In our tests an imbalance of under 0.2 electron followed the gradient poorly."]}, "run_times": {"this_property": ["r²SCAN+rVV10 single point with electric field gradients (10 atoms, 5×5×5 k-mesh): 11 s on 4 vCPUs (Intel Xeon).", "r²SCAN+rVV10 single point (10 atoms, 5×5×5 k-mesh): 14 s on 4 vCPUs (Intel Xeon).", "Together these used 1.7 vCPU-minutes."]}}